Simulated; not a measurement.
{"formula": "PdInSn", "space_group": "F-43m", "property": "optical response and colour of a metal", "method": {"name": "r²SCAN", "program": "dft", "known_error": "In our tests on 21 metals, its reflectance near 633 nm missed the measured one by 4 percentage points in the median, but by 19 to 28 in copper, TiN and AuAl₂, and in an earlier test by 38 in VN."}, "notes": ["The spectrum is that of independent particles, without local fields or spin–orbit coupling. The free electrons' damping isn't calculated, but taken as 0.1 eV. The transitions between bands are smeared by 0.1 eV, and their lifetimes, which would smooth peaks and dips, are left out.", "A reflectance is a flat surface's at normal incidence, and the colour is that of its mirror reflection in daylight. They and ε are means over polarisations. The film is free-standing and has that mean ε, and the sunlight is AM1.5G. The sphere is far smaller than the wavelength, and a value for a range is a mean over photon energy. The dip is the lowest clear local minimum from 390 to 750 nm, and its place is only rough.", "The lowest plasmon is taken as the first energy at which ε₁ rises through zero with an ε₂ under 2, or under 5 if that zero is sharp. The strongest peak of energy loss can lie far higher. Over 8 eV ε₁ often grazes zero, so the plasmon can be many eV wide, and another zero could have counted. Its energy hasn't been tested against measurement."], "structure": {"cell": {"a": 6.424}, "sites": [["Pd", "4a", 0, 0, 0], ["In", "4c", 0.25, 0.25, 0.25], ["Sn", "4d", 0.75, 0.75, 0.75]], "relaxed_in": "r²SCAN", "starting_structure": "a calculated one from the Alexandria database"}, "values": {"unscreened_plasma_energy_of_free_electrons_eV": 7.1, "lowest_plasmon_eV": 13.17, "interband_onset_eV": null, "reflectance_percent": {"450 nm": 76, "550 nm": 64, "633 nm": 55, "650 nm": 53}, "permittivity_at_633_nm": {"ε1": 3.7, "ε2": 25}, "dip_in_reflectance": {"wavelength_nm": 680, "reflectance_percent": 51}, "interband_ε2": {"0.5 eV": 26, "0.75 eV": 19, "1 eV": 17, "1.25 eV": 16, "1.5 eV": 15, "2 eV": 26, "3 eV": 7.5, "5 eV": 4.9}, "colour_CIELAB": {"L*": 84, "a*": -2, "b*": -10, "C*": 10}, "sunlight_absorbed_by_an_opaque_piece_percent": 31, "daylight_through_a_10_nm_film_percent": 14, "absorption_of_a_small_sphere_in_water_um2_per_um3": {"400 to 700 nm": 11, "700 to 1350 nm": 6.2}, "mean_interband_ε2_from_800_to_2500_nm": 18}, "ground_state": {"method": "r²SCAN", "program": "dft", "energy_above_hull_meV_per_atom": 0, "magnetic_order": "none"}, "notes_on_the_results": {"notes": ["The mean ε₁ first rises through zero at 1.77 eV, but with an ε₂ of 18 that is too damped to count as a plasmon. The lowest zero that is sharp, or has little loss, is the plasmon at 13.17 eV.", "Up to 8 eV, the mean ε₂ of the transitions between bands has local peaks of 29 at 2.2 eV and 6.4 at 6.4 eV. It is already over 1 at 0.3 eV, the lowest energy that is looked at, so no onset is given. A clear window, in which it stays under 1 just above the plasmon, is looked for only where the plasmon lies under 5 eV.", "Between 0.5 and 5 eV, a small sphere of it in water absorbs with its most prominent peak at 1.68 eV, where its cross-section for each volume is 11 μm² per μm³ and ε is −2.6 + 17i. By 5 eV that cross-section has risen further, to 90. The sphere's plasmon needs ε₁ near −3.5 and a small ε₂."]}, "run_times": {"this_property": ["r²SCAN single point with independent-particle optics (3 atoms, 1,024 k-points, 25 empty bands, k·p interpolation between the k-points): 56 s on 4 vCPUs (AMD EPYC)."]}}